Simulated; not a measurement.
{"formula": "Ti6RuBi2", "space_group": "P-62m", "property": "Mössbauer parameters", "of": {"nucleus": "99Ru"}, "method": {"name": "r²SCAN", "program": "dft", "known_error": "In our tests its isomer shifts missed 11 measured ones by 0.06 mm/s on average, of a range of 1.9."}, "notes": ["The parameters are for atoms at rest. Velocities are for the γ ray of 89.4 keV. The coupling is eQVzz, for the excited level's tabulated quadrupole moment Q of +231 mb (Stone, IAEA, INDC(NDS)-0833, 2021).", "The hyperfine field rests on the calculated magnetic order, leaves out its orbital and dipolar parts, which can be as large, and isn't given as a value. In our tests on two oxides, with parallel spins, it was 0.9 and 2.9 times the measured one.", "The isomer shift is against Ru metal, from the density at the nucleus by a straight line that is fitted to the measured shifts of 11 sites. Four of those are complex ions, which we calculated in salts of our own choice. We haven't compared this nucleus's calculated couplings with measured ones.", "Spin–orbit coupling is left out, which can move the gradients at and beside Bi. In our tests it moved some heavy elements' by next to nothing, and Bi's in Bi₂Se₃ by over half.", "The gradients are those of the magnetic state, whose order, uneven filling of the orbitals or slight distortion can give a site a gradient or an asymmetry that the structure's symmetry forbids."], "caution": "The crystal's structure or ground state is in some doubt; see the notes after the results.", "structure": {"cell": {"a": 7.499, "c": 3.47}, "sites": [["Ti", "3f", 0.3836, 0, 0], ["Ti", "3g", 0.7577, 0, 0.5], ["Ru", "1a", 0, 0, 0], ["Bi", "2d", "1/3", "2/3", 0.5]], "relaxed_in": "r²SCAN", "starting_structure": "a calculated one from the Open Quantum Materials Database"}, "values": {"sites": {"Ru": {"isomer_shift_mm_per_s": 0.41, "quadrupole_coupling_mm_per_s": 1.23, "Vzz_1e21_V_per_m2": 15.8, "asymmetry": 0.01, "Vzz_axis": "along c", "contact_hyperfine_field_T": null}}}, "ground_state": {"method": "r²SCAN", "program": "dft", "energy_above_hull_meV_per_atom": 116, "magnetic_order": "antiferromagnetic"}, "notes_on_the_results": {"notes": ["At Ru the calculation gives a contact hyperfine field of zero.", "By Löwdin's projections, Ru's d orbitals hold 7.41 electrons, and dxy + dx²−y² − (dxz + dyz)/2 − dz² is +0.02, with z along the axis of Vzz. These counts move charge from anions to cations, so they compare only between sites with like neighbours, and to about 0.03 electron. A positive imbalance makes Vzz more positive, but uneven p orbitals, which aren't counted, often outweigh it.", "The remaining notes are on the crystal's structure and ground state.", "Only some starts reach its moments, and DFT often gives such a metal moments that the real one lacks, so this one's may not be real."]}, "run_times": {"this_property": ["r²SCAN single point with electric field gradients, 2 runs (18 atoms, spin-polarised): 98 s (256 k-points) and 2.8 min (640 k-points) on 16 vCPUs (AMD EPYC).", "r²SCAN single point (18 atoms, 7×7×7 k-mesh, spin-polarised): 2.1 min on 16 vCPUs (AMD EPYC).", "Together these used 1.7 vCPU-hours."]}}